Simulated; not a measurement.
{"formula": "MgInGaSe4", "space_group": "I-4", "property": "Seebeck coefficient against doping and temperature", "of": {"carriers": "electrons"}, "method": {"name": "Boltzmann equation at a constant relaxation time, on HSE06's bands with spin–orbit coupling, as our own script fitted them to its levels and r²SCAN's", "program": "The DFT code and BoltzTraP2 26.3.1", "known_error": "In our only tests with gaps over 1 eV in r²SCAN, on three oxides and TiCoSb, whose gaps reach 2.2 eV, it fell short of all 14 measured coefficients, typically by a third."}, "notes": ["BoltzTraP2 interpolated the bands from 205 k-points that symmetry leaves distinct, and misses further points near the edges by about 2 meV.", "Each mass is that of one parabolic band with as many electrons and the same conductivity or Seebeck coefficient.", "The values without an axis are for grains of all orientations side by side.", "While one sign of carrier conducts, the coefficient depends on how the relaxation time changes with energy, and not on its length. The second set of values has scattering in proportion to the density of states, which in doped crystals missed measurements by more, nearly always falling short, and sometimes had the wrong sign.", "The highest power factor is sought among the dopings of 10¹⁷ to 10²¹ per cm³ that give the coefficient the carriers' own sign, and leave the Fermi level within 0.5 eV of the gap.", "Doping only moves the Fermi level in the static crystal's bands, which is crude at 10²¹ per cm³. Phonon drag and polarons are left out, and whether the crystal can be so doped or so heated isn't calculated.", "The remaining notes are on the crystal's structure and ground state.", "The gap in r²SCAN+rVV10 is typically 20 to 30% too narrow, by our tests."], "caution": "Some of these results are doubtful; see the notes after them.", "structure": {"cell": {"a": 5.873, "c": 10.936}, "sites": [["Mg", "2a", 0, 0, 0], ["In", "2b", 0, 0, 0.5], ["Ga", "2c", 0, 0.5, 0.25], ["Se", "8g", 0.2461, 0.2509, 0.8594]], "relaxed_in": "r²SCAN+rVV10", "starting_structure": "a calculated one from the Alexandria database"}, "values": {"net_doping_per_cm3": [1e+18, 1e+19, 1e+20, 1e+21], "seebeck_coefficient_microvolt_per_K": {"300 K": [-293, -120, -32, null], "600 K": [-384, -196, -64, null], "900 K": [-440, -247, -94, null]}, "seebeck_coefficient_with_scattering_by_density_of_states_microvolt_per_K": {"300 K": [-242, -82, -12, null], "600 K": [-329, -146, -26, null], "900 K": [-381, -190, -42, null]}, "seebeck_coefficient_by_axis_microvolt_per_K": {"a": {"300 K": [-293, -121, -32, null], "600 K": [-384, -196, -64, null], "900 K": [-440, -248, -95, null]}, "c": {"300 K": [-292, -120, -32, null], "600 K": [-383, -195, -63, null], "900 K": [-438, -246, -91, null]}}, "conductivity_over_relaxation_time_1e18_per_ohm_m_s": {"300 K": [0.13, 1.3, 9.9, null], "600 K": [0.12, 1.2, 9.7, null], "900 K": [0.11, 1.1, 9.3, null]}, "conductivity_over_relaxation_time_by_axis_1e18_per_ohm_m_s": {"a": {"300 K": [0.14, 1.4, 11, null], "600 K": [0.13, 1.3, 11, null], "900 K": [0.12, 1.2, 10, null]}, "c": {"300 K": [0.11, 1.0, 8.1, null], "600 K": [0.1, 0.97, 7.8, null], "900 K": [0.093, 0.91, 7.5, null]}}, "fermi_level_above_the_conduction_band_bottom_eV": {"300 K": [-0.02, 0.07, 0.32, null], "600 K": [-0.1, 0.04, 0.31, null], "900 K": [-0.2, -0.01, 0.29, null]}, "conductivity_mass_in_electron_masses": {"300 K": [0.22, 0.22, 0.28, null], "600 K": [0.23, 0.24, 0.29, null], "900 K": [0.25, 0.25, 0.3, null]}, "seebeck_mass_in_electron_masses": {"300 K": [0.21, 0.21, 0.23, null], "600 K": [0.21, 0.22, 0.23, null], "900 K": [0.22, 0.22, 0.24, null]}, "highest_power_factor_over_relaxation_time_1e10_W_per_m_K2_s": {"300 K": 1.8, "600 K": 5.0, "900 K": 8.8}, "doping_at_that_power_factor_per_cm3": {"300 K": 8e+18, "600 K": 2e+19, "900 K": 4e+19}, "seebeck_coefficient_at_that_power_factor_microvolt_per_K": {"300 K": -132, "600 K": -137, "900 K": -139}, "gap_of_these_bands_eV": 2.54}, "ground_state": {"method": "r²SCAN+rVV10", "program": "dft", "energy_above_hull_meV_per_atom": 7, "magnetic_order": "none"}, "notes_on_the_results": {"notes": ["The bands are r²SCAN's, corrected by a fit to HSE06's own levels at 52 k-points. Near the edges the fit misses a point that is left out of it by about 1 meV, on average.", "The bands have a gap of 2.54 eV, against a gap of 2.14 eV in r²SCAN with spin–orbit coupling.", "Within 0.3 eV of their bottom, the conduction bands have minima at Γ (one valley).", "A null Seebeck coefficient at one doping is where the Fermi level would lie over 0.5 eV beyond the gap, which wasn't calculated."]}, "run_times": {"this_property": ["r²SCAN single point, 2 runs (7 atoms): 10 s (4×4×4 k-mesh) and 13 s (200 k-points) on 4 vCPUs (AMD EPYC).", "r²SCAN single point with band energies, 2 runs (7 atoms, 4×4×4 k-mesh): 11 s (bands at 18 k-points) and 17 s (bands at 62 k-points) on 4 vCPUs (AMD EPYC).", "r²SCAN+SOC single point with band energies, 3 runs (7 atoms, 4×4×4 k-mesh): from 14 s (bands at 34 k-points) to 24 s (bands at 120 k-points) on 16 vCPUs (AMD EPYC), summing to 59 s.", "r²SCAN+SOC single point with band energies, 3 runs (7 atoms, 4×4×4 k-mesh): from 12 s (bands at 3 k-points) to 16 s (bands at 5 k-points) on 4 vCPUs (AMD EPYC), summing to 40 s.", "Gaussian-process model of a hybrid's correction to the bands, 3 runs: 1 to 2 s each on 4 vCPUs (AMD EPYC), summing to 5 s.", "HSE06+SOC single point with band energies, 2 runs (7 atoms, 16 k-points, light settings): 96 s (bands at 27 k-points) and 2.0 min (bands at 20 k-points) on 16 vCPUs (AMD EPYC).", "BoltzTraP2, band interpolation and Boltzmann transport (7 atoms, 12 bands, 205 irreducible k-points): 13 s on 4 vCPUs (AMD EPYC).", "BoltzTraP2, band interpolation and search for valleys (7 atoms, 12 bands, 205 irreducible k-points): 9 s on 4 vCPUs (AMD EPYC).", "Together these used 81 vCPU-minutes."]}}